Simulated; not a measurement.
{"formula": "Ti4CSb2P", "space_group": "P-3m1", "property": "Bader charges", "method": {"name": "r²SCAN, with Bader's analysis of the density", "program": "our DFT code", "known_error": "In our tests on over 100 crystals, our DFT code's and VASP's mean charges of an element differed by 0.01 e in the median, and by about 0.3 e at most, in perchlorates, where our DFT code's match a calculation with all the electrons."}, "notes": ["Sites are numbered by element in the order of the structure's list, and are given only where an element's atoms differ by 0.05 e or more.", "A Bader charge is not an oxidation state: in a salt it's usually smaller, and in an alloy it also counts how the atoms share the space.", "Our own script averages the atoms' charges, and gives any maximum of the density on a bond between two like atoms of a non-metal or metalloid to those atoms.", "Electrons between the atoms, as in an electride, count as an atom's unless the density has a maximum there.", "The values leave out spin–orbit coupling."], "structure": {"cell": {"a": 3.408, "c": 13.032}, "sites": [["Ti", "2d", "1/3", "2/3", 0.0807], ["Ti", "2d", "1/3", "2/3", 0.395], ["C", "1a", 0, 0, 0], ["Sb", "2d", "1/3", "2/3", 0.759], ["P", "1b", 0, 0, 0.5]], "relaxed_in": "r²SCAN", "starting_structure": "a calculated one from the Open Quantum Materials Database"}, "values": {"mean_charges_e": {"Ti": 1.44, "C": -2.08, "Sb": -0.99, "P": -1.69}, "charges_of_unlike_sites_e": {"Ti1": 1.52, "Ti2": 1.36}, "mean_basin_volumes_Å3": {"Ti": 10.1, "C": 15.5, "Sb": 27.2, "P": 20.6}}, "ground_state": {"method": "r²SCAN", "program": "our DFT code", "energy_above_hull_meV_per_atom": 85, "magnetic_order": "none"}, "run_times": {"this_property": ["Our DFT code, r²SCAN single point with Bader charges (8 atoms, 900 k-points): 24 s on 4 vCPUs (AMD EPYC)."]}}